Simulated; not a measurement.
{"formula": "KCuCl3", "space_group": "P2_1/c", "property": "electric field gradients and quadrupole couplings", "method": {"name": "r²SCAN+U (U = 3 eV on Cu)", "program": "dft", "known_error": "In our tests on 74 crystals, none a known magnet or with a U, 83 quadrupole couplings lay typically 10% from the measured ones, but small ones can be far off, and in four salts with nearly degenerate d orbitals Fe's Mössbauer splittings were mostly 1.6 to 3 times too large."}, "notes": ["The gradients are for atoms at rest. Vzz is the tensor's principal value of largest size. A coupling is the size of eQVzz/h, for the isotope's tabulated quadrupole moment Q (Stone, IAEA, INDC(NDS)-0833, 2021). A site's number counts its element's sites in the structure's order.", "The gradients are those of the magnetic state, whose order, uneven filling of the orbitals or slight distortion can give a site a gradient or an asymmetry that the structure's symmetry forbids. Where it makes a site's atoms differ, the largest is given. An NQR line leaves out the hyperfine field of that order, which would split it.", "The remaining notes are on the crystal's structure and ground state.", "In our tests on five chlorides and bromides, the gap in r²SCAN with a U was up to 1.5 eV too narrow.", "r²SCAN+U can choose the wrong magnetic order, or give one to a crystal that really has none."], "caution": "Some of these results are doubtful; see the notes after them.", "structure": {"cell": {"a": 4.026, "b": 13.818, "c": 8.743, "beta": 96.81}, "sites": [["K", "4e", 0.219, 0.1697, 0.4434], ["Cu", "4e", 0.2367, 0.5492, 0.6572], ["Cl", "4e", 0.181, 0.0988, 0.0337], ["Cl", "4e", 0.2712, 0.6988, 0.7634], ["Cl", "4e", 0.3209, 0.5079, 0.1792]], "relaxed_in": "r²SCAN+U (U = 3 eV on Cu)", "starting_structure": "a measured one from the Crystallography Open Database"}, "values": {"sites": {"K": {"Vzz_1e21_V_per_m2": -1.41, "asymmetry": 0.82, "isotope": "39K", "quadrupole_coupling_size_MHz": 2.05, "highest_NQR_line_MHz": 1.14}, "Cu": {"Vzz_1e21_V_per_m2": -13.0, "asymmetry": 0.03, "Vzz_axis": "at 90° to its shortest bond (to Cl)", "isotope": "63Cu", "quadrupole_coupling_size_MHz": 69.1, "highest_NQR_line_MHz": 34.6}, "Cl1": {"Vzz_1e21_V_per_m2": -10.6, "asymmetry": 0.65, "isotope": "35Cl", "quadrupole_coupling_size_MHz": 21.0, "highest_NQR_line_MHz": 11.2}, "Cl2": {"Vzz_1e21_V_per_m2": 13.0, "asymmetry": 0.27, "isotope": "35Cl", "quadrupole_coupling_size_MHz": 25.7, "highest_NQR_line_MHz": 13.0}, "Cl3": {"Vzz_1e21_V_per_m2": 13.3, "asymmetry": 0.35, "isotope": "35Cl", "quadrupole_coupling_size_MHz": 26.3, "highest_NQR_line_MHz": 13.4}}}, "ground_state": {"method": "r²SCAN+U", "program": "dft", "energy_above_hull_meV_per_atom": 0, "magnetic_order": "antiferromagnetic"}, "notes_on_the_results": {"notes": ["Among the atoms of Cu, Vzz lies along 2 different directions.", "By Löwdin's projections, Cu's d orbitals hold 9.42 electrons, and dxy + dx²−y² − (dxz + dyz)/2 − dz² is −0.54, with z along the axis of Vzz. These counts move charge from anions to cations, so they compare only between sites with like neighbours, and to about 0.03 electron. A positive imbalance makes Vzz more positive, but uneven p orbitals, which aren't counted, often outweigh it.", "Where the asymmetry is near 1, Vzz's sign and axis say little.", "The remaining notes are on the crystal's structure and ground state.", "Learned potentials relaxed some other structures of this formula and put them higher, and DFT didn't calculate them, so one may still be lower.", "The electrons with a U may settle in several states, and this is the lowest that a search found in this cell."]}, "run_times": {"this_property": ["r²SCAN+U single point with electric field gradients (20 atoms, 84 k-points, spin-polarised): 66 s on 16 vCPUs (AMD EPYC).", "r²SCAN+U single point (20 atoms, 84 k-points, spin-polarised): 79 s on 16 vCPUs (AMD EPYC).", "Together these used 39 vCPU-minutes."]}}